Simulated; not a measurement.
{"material": "amorphous CaGeO₃ on 4H-SiC", "family": "amorphous insulators on GaN and silicon carbide", "design": {"channel": "4H-SiC", "host": "Ca", "guest": "Ge", "share": 0.5, "nitrogen": 0}, "what": "one cell of amorphous CaGeO₃", "formula": "Ca23Ge23O69", "method": "Quenched from the melt with the learned potential PET-MAD, which also gave the vibrations, and relaxed with its cell in r²SCAN (our DFT code). The gap with vibrations is from one snapshot, so its difference from the gap at rest is noisy. A gap is at Γ. It passes over one filled level for every 20 anions, and up to as many empty ones that are spread over fewer than ten atoms. The optical permittivity is from r²SCAN in VASP.", "check_against_measurements": {"summary": "Barriers for holes were compared with 18 photoemission values from three groups, mostly of simple oxides on GaN. A change of insulator within one group's values was 0.63 eV off, against 1.03 eV for predicting no change, but among the metal oxides alone it was hardly better than predicting no change. Barriers for electrons failed the same check (1.6 eV off, no better than no change), and oxynitrides, the interface's own dipole and the other properties are unchecked.", "properties": {"barrier for holes": {"bar": "missed, with an error in a change of 0.63 eV, where 0.5 was allowed and predicting no change gives 1.03", "least_change_taken_as_resolved": "0.65 eV"}}, "failed": {"barrier for electrons": "an error in a change of 1.63 eV, against a bar of 0.50 and 1.60 for predicting no change"}}, "known_limit": "Against 12 measured cases on GaN and SiC, ten of this method's conduction edges were within about 0.8 eV, as often high as low. MgO's was about 3 eV too low, and that of an oxide of Al and Ti 1.5 eV too high. So a change in the barrier for electrons between insulators was no better than predicting none.", "caveats": ["By our own rule, a cell is partly crystallised if its cations' strongest Bragg peak is over half a perfect crystal's. Glassy ones have 0.15 to 0.4 of it, and some lie between.", "The hybrid's gaps of these glasses can miss those of real films by about 2 eV either way. Silica's is 9.9 eV against a measured 8.9 (Afanas'ev and Stesmans, 2000), and MgO's barriers on GaN are 2.3 eV for holes and 0.1 for electrons, against a measured 1.2 and 2.8 (Supardan and colleagues, 2019)."], "quench_ps": 13.8, "partly_crystallised": false, "density_g_cm3": 3.547, "optical_permittivity_zz": 2.896, "gap_ev": {"r2scan": 3.57, "hse06": 4.635, "dielectric_dependent_pbe0": 6.279, "dielectric_dependent_pbe0_with_vibrations": 5.947}, "cations": {"Ca": {"anions_around": 5.913, "median_bond_angstrom": 2.393}, "Ge": {"anions_around": 4.087, "median_bond_angstrom": 1.764}}, "largest_force_left_ev_angstrom": 0.046, "structure_from_learned_potential": {"lattice_angstrom": [[12.204, 0.0, 0.0], [0.0, 12.204, 0.0], [0.0, 0.0, 12.204]], "sites_fractional": [["Ca", 0.1904, 0.8162, 0.3386], ["O", 0.4009, 0.1931, 0.8348], ["O", 0.4378, 0.0716, 0.1414], ["O", 0.4653, 0.3671, 0.7107], ["O", 0.5036, 0.1351, 0.3383], ["O", 0.8655, 0.0686, 0.2018], ["Ca", 0.8851, 0.9413, 0.3851], ["Ca", 0.7767, 0.1128, 0.5801], ["O", 0.0643, 0.1675, 0.2465], ["Ge", 0.5142, 0.1794, 0.2009], ["O", 0.8057, 0.1703, 0.9259], ["O", 0.9875, 0.3676, 0.7925], ["Ge", 0.5376, 0.2159, 0.4583], ["Ge", 0.9913, 0.6828, 0.3119], ["Ge", 0.8325, 0.5606, 0.94], ["O", 0.9266, 0.6207, 0.0415], ["O", 0.2929, 0.0061, 0.6237], ["Ge", 0.9547, 0.1632, 0.1446], ["O", 0.7888, 0.261, 0.7151], ["O", 0.2369, 0.24, 0.5634], ["Ca", 0.0229, 0.9404, 0.9674], ["Ca", 0.2386, 0.6124, 0.53], ["O", 0.7475, 0.5005, 0.0519], ["O", 0.8864, 0.2911, 0.1446], ["Ca", 0.7689, 0.2294, 0.3023], ["Ca", 0.7217, 0.9912, 0.1184], ["O", 0.7799, 0.4338, 0.8619], ["O", 0.4036, 0.9474, 0.8978], ["O", 0.8439, 0.4685, 0.6297], ["O", 0.5028, 0.8612, 0.6654], ["O", 0.767, 0.4142, 0.3354], ["O", 0.2991, 0.6648, 0.3536], ["O", 0.9645, 0.5564, 0.3696], ["O", 0.9086, 0.9077, 0.8205], ["Ge", 0.2659, 0.9123, 0.8793], ["Ge", 0.0327, 0.1634, 0.3903], ["O", 0.2871, 0.2521, 0.3438], ["O", 0.7104, 0.9306, 0.2965], ["O", 0.3758, 0.5669, 0.6471], ["Ca", 0.1394, 0.1182, 0.6532], ["Ca", 0.2394, 0.1502, 0.1772], ["O", 0.0262, 0.1193, 0.0294], ["Ge", 0.4814, 0.3161, 0.8467], ["O", 0.4493, 0.4157, 0.9406], ["O", 0.6152, 0.772, 0.4629], ["O", 0.505, 0.743, 0.9281], ["Ge", 0.9461, 0.9596, 0.6932], ["Ca", 0.1352, 0.6781, 0.0508], ["O", 0.4305, 0.2948, 0.1814], ["O", 0.0889, 0.9273, 0.6759], ["Ca", 0.2845, 0.4296, 0.0352], ["Ca", 0.7375, 0.8423, 0.8652], ["Ge", 0.2622, 0.1836, 0.8853], ["Ge", 0.8884, 0.7511, 0.1028], ["O", 0.0069, 0.8058, 0.3825], ["Ca", 0.5821, 0.5767, 0.9573], ["O", 0.1788, 0.2513, 0.7934], ["O", 0.4745, 0.9124, 0.3412], ["Ge", 0.3185, 0.5771, 0.2458], ["Ca", 0.6091, 0.4925, 0.392], ["Ca", 0.7337, 0.3138, 0.0272], ["O", 0.8721, 0.9489, 0.573], ["Ca", 0.4324, 0.721, 0.7581], ["O", 0.3057, 0.6062, 0.1074], ["O", 0.6126, 0.2657, 0.8777], ["O", 0.8951, 0.147, 0.4204], ["O", 0.5579, 0.5767, 0.7763], ["O", 0.8626, 0.6966, 0.2357], ["O", 0.6401, 0.9703, 0.5153], ["O", 0.6051, 0.5138, 0.5699], ["O", 0.2073, 0.0466, 0.8613], ["O", 0.4397, 0.8508, 0.1186], ["O", 0.2637, 0.4356, 0.2403], ["O", 0.7178, 0.7857, 0.6809], ["O", 0.4496, 0.5067, 0.2814], ["O", 0.1096, 0.6712, 0.2327], ["Ge", 0.4092, 0.9486, 0.2176], ["O", 0.4623, 0.1515, 0.5563], ["Ge", 0.7162, 0.1797, 0.8163], ["Ge", 0.2055, 0.317, 0.4488], ["Ge", 0.4966, 0.8723, 0.985], ["O", 0.257, 0.4427, 0.4776], ["O", 0.94, 0.5758, 0.831], ["Ge", 0.0634, 0.4999, 0.8147], ["Ge", 0.2197, 0.8837, 0.6346], ["O", 0.0612, 0.3045, 0.4266], ["O", 0.6468, 0.1907, 0.156], ["O", 0.1215, 0.0739, 0.4526], ["O", 0.7881, 0.8322, 0.0477], ["O", 0.677, 0.2226, 0.4665], ["O", 0.2267, 0.7969, 0.5265], ["O", 0.6132, 0.9489, 0.974], ["O", 0.1432, 0.5045, 0.9336], ["Ca", 0.8642, 0.4937, 0.2032], ["Ca", 0.2688, 0.3874, 0.6748], ["O", 0.7413, 0.6563, 0.8858], ["O", 0.6633, 0.0762, 0.7379], ["Ge", 0.8518, 0.3896, 0.745], ["O", 0.1885, 0.848, 0.9742], ["Ca", 0.9036, 0.4238, 0.4641], ["O", 0.4861, 0.3452, 0.4085], ["Ca", 0.9876, 0.1991, 0.8658], ["Ca", 0.7329, 0.6057, 0.7007], ["Ge", 0.6244, 0.8429, 0.5944], ["Ca", 0.3181, 0.0822, 0.4551], ["O", 0.278, 0.9764, 0.2651], ["O", 0.2571, 0.2341, 0.0165], ["O", 0.27, 0.8253, 0.7607], ["O", 0.0099, 0.8217, 0.0967], ["Ca", 0.4732, 0.0431, 0.7064], ["Ge", 0.3847, 0.3708, 0.3001], ["O", 0.9622, 0.1036, 0.7115], ["Ge", 0.6105, 0.8979, 0.3879], ["Ge", 0.503, 0.5041, 0.6661], ["O", 0.1371, 0.5171, 0.6947]]}, "structure_after_r2scan": {"lattice_angstrom": [[12.011, -0.326, 0.055], [-0.326, 11.856, 0.23], [0.055, 0.23, 12.165]], "sites_fractional": [["Ca", 0.1492, 0.8175, 0.3296], ["O", 0.3897, 0.1775, 0.8222], ["O", 0.4452, 0.0728, 0.1407], ["O", 0.4686, 0.3604, 0.702], ["O", 0.5179, 0.1367, 0.3397], ["O", 0.8705, 0.0615, 0.2124], ["Ca", 0.8618, 0.9544, 0.3802], ["Ca", 0.7937, 0.1277, 0.5842], ["O", 0.0771, 0.1742, 0.2362], ["Ge", 0.5239, 0.186, 0.2009], ["O", 0.7863, 0.1288, 0.9425], ["O", 0.9543, 0.3574, 0.8612], ["Ge", 0.5492, 0.2302, 0.4533], ["Ge", 0.9099, 0.6861, 0.3743], ["Ge", 0.8466, 0.5987, 0.9621], ["O", 0.9324, 0.6581, 0.0696], ["O", 0.2971, 0.9999, 0.6084], ["Ge", 0.9638, 0.155, 0.1405], ["O", 0.7979, 0.2413, 0.743], ["O", 0.2126, 0.3035, 0.5756], ["Ca", 0.0167, 0.9255, 0.979], ["Ca", 0.3635, 0.6537, 0.4546], ["O", 0.7799, 0.4923, 0.0468], ["O", 0.8966, 0.2824, 0.1341], ["Ca", 0.7801, 0.2346, 0.3002], ["Ca", 0.7221, 0.0048, 0.1064], ["O", 0.7395, 0.4509, 0.8295], ["O", 0.3938, 0.9157, 0.8922], ["O", 0.8849, 0.4505, 0.6402], ["O", 0.4837, 0.8458, 0.6662], ["O", 0.8067, 0.417, 0.3216], ["O", 0.2733, 0.6824, 0.2821], ["O", 0.82, 0.6145, 0.4698], ["O", 0.9206, 0.9298, 0.8113], ["Ge", 0.2513, 0.8871, 0.8703], ["Ge", 0.0488, 0.1837, 0.3805], ["O", 0.3069, 0.2588, 0.3525], ["O", 0.685, 0.9324, 0.288], ["O", 0.377, 0.5612, 0.6299], ["Ca", 0.1574, 0.1272, 0.6351], ["Ca", 0.2588, 0.1714, 0.1815], ["O", 0.0228, 0.1087, 0.0213], ["Ge", 0.4794, 0.3023, 0.838], ["O", 0.445, 0.4081, 0.9218], ["O", 0.5703, 0.7617, 0.4624], ["O", 0.4993, 0.7146, 0.9342], ["Ge", 0.9518, 0.9625, 0.672], ["Ca", 0.1336, 0.6733, 0.0832], ["O", 0.4424, 0.3021, 0.1811], ["O", 0.0847, 0.916, 0.6368], ["Ca", 0.2754, 0.4269, 0.0139], ["Ca", 0.7388, 0.8622, 0.8497], ["Ge", 0.2511, 0.1665, 0.8827], ["Ge", 0.9004, 0.7796, 0.1453], ["O", 0.9778, 0.8132, 0.4052], ["Ca", 0.5998, 0.5572, 0.927], ["O", 0.1649, 0.2362, 0.7939], ["O", 0.4464, 0.91, 0.3419], ["Ge", 0.3369, 0.5853, 0.2014], ["Ca", 0.6644, 0.5176, 0.3765], ["Ca", 0.7522, 0.3093, 0.0162], ["O", 0.856, 0.9509, 0.5682], ["Ca", 0.4132, 0.7, 0.7695], ["O", 0.3091, 0.611, 0.0643], ["O", 0.6037, 0.2435, 0.8825], ["O", 0.9104, 0.16, 0.4181], ["O", 0.5621, 0.5881, 0.7528], ["O", 0.8206, 0.7298, 0.2609], ["O", 0.6234, 0.964, 0.5102], ["O", 0.6103, 0.5097, 0.5523], ["O", 0.1965, 0.0242, 0.8591], ["O", 0.4231, 0.8384, 0.1188], ["O", 0.2861, 0.4368, 0.2077], ["O", 0.7097, 0.7834, 0.6734], ["O", 0.465, 0.542, 0.2651], ["O", 0.0005, 0.5882, 0.3248], ["Ge", 0.3941, 0.9436, 0.2084], ["O", 0.4582, 0.1656, 0.5483], ["Ge", 0.7027, 0.1519, 0.8295], ["Ge", 0.2261, 0.3425, 0.4401], ["Ge", 0.4884, 0.8463, 0.9852], ["O", 0.3173, 0.4612, 0.4177], ["O", 0.9569, 0.581, 0.8665], ["Ge", 0.048, 0.4735, 0.9042], ["Ge", 0.2193, 0.8706, 0.6158], ["O", 0.0831, 0.334, 0.3959], ["O", 0.6583, 0.1978, 0.1519], ["O", 0.1442, 0.103, 0.4468], ["O", 0.842, 0.8715, 0.0514], ["O", 0.6903, 0.2299, 0.471], ["O", 0.2403, 0.7882, 0.5051], ["O", 0.6105, 0.9276, 0.9772], ["O", 0.0755, 0.4768, 0.0446], ["Ca", 0.9253, 0.4718, 0.182], ["Ca", 0.2647, 0.4049, 0.7104], ["O", 0.7524, 0.682, 0.9003], ["O", 0.6588, 0.0501, 0.7414], ["Ge", 0.8436, 0.3869, 0.7627], ["O", 0.1654, 0.8157, 0.9629], ["Ca", 0.9255, 0.4484, 0.4573], ["O", 0.5235, 0.3618, 0.3829], ["Ca", 0.9721, 0.1676, 0.8484], ["Ca", 0.7512, 0.6009, 0.657], ["Ge", 0.606, 0.832, 0.5938], ["Ca", 0.3354, 0.0689, 0.4329], ["O", 0.2635, 0.9794, 0.2524], ["O", 0.2602, 0.2249, 0.0086], ["O", 0.2516, 0.8082, 0.7481], ["O", 0.04, 0.8242, 0.1662], ["Ca", 0.4677, 0.0363, 0.6928], ["Ge", 0.4011, 0.3918, 0.2992], ["O", 0.9756, 0.1118, 0.6738], ["Ge", 0.5857, 0.8964, 0.3844], ["Ge", 0.5082, 0.5024, 0.6515], ["O", 0.1793, 0.4837, 0.8455]]}, "run_times": ["r²SCAN and HSE06 on the channel's crystal in our DFT code (8 atoms): 8 s on 16 vCPUs (Intel Xeon).", "melt, quench and vibrations of the glass with PET-MAD, 6 runs (115 atoms): 1,063 to 2,208 s each on 4 vCPUs (AMD EPYC, Intel Xeon).", "r²SCAN relaxation of the glass in our DFT code, 6 runs (115 atoms): 209 to 1,863 s each on 16 vCPUs (Intel Xeon).", "levels of the glass in our DFT code, once with HSE06 and twice with dielectric-dependent PBE0, 6 runs (115 atoms): 537 to 1,108 s each on 16 vCPUs (Intel Xeon).", "melt and quench of the insulator on the channel with PET-MAD, 10 runs (285 atoms): 539 to 1,440 s each on 16 vCPUs (AMD EPYC, Intel Xeon).", "r²SCAN relaxation of the stack in our DFT code, 10 runs (381 atoms): 251 to 680 s each on 16 vCPUs (Intel Xeon)."]}